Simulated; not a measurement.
{"material": "amorphous Al₀.₉Ge₀.₁O₁.₅₅ on GaN", "family": "amorphous insulators on GaN and silicon carbide", "design": {"channel": "GaN", "host": "Al", "guest": "Ge", "share": 0.1, "nitrogen": 0}, "what": "one cell of amorphous Al₀.₉Ge₀.₁O₁.₅₅", "formula": "Al44Ge5O76", "method": "Quenched from the melt with the learned potential PET-MAD, which also gave the vibrations, and relaxed with its cell in r²SCAN (our DFT code). The gap with vibrations is from one snapshot, so its difference from the gap at rest is noisy. A gap is at Γ. It passes over one filled level for every 20 anions, and up to as many empty ones that are spread over fewer than ten atoms. Our DFT code is version 0.2.0, and VASP is version 6.6.1, in our patched build r10. PET-MAD gives forces in two ways, as the gradient of its energy and by a quicker direct prediction, which needn't agree with it. This cell was quenched with the gradient, and the glasses in the method's own check against measurements with the direct forces. The optical permittivity is from r²SCAN in VASP.", "check_against_measurements": {"summary": "Barriers for holes were compared with 18 photoemission values from three groups, mostly of simple oxides on GaN. A change of insulator within one group's values was 0.63 eV off, against 1.03 eV for predicting no change, but among the metal oxides alone it was hardly better than predicting no change. Barriers for electrons failed the same check (1.6 eV off, no better than no change), and oxynitrides, the interface's own dipole and the other properties are unchecked.", "properties": {"barrier for holes": {"bar": "missed, with an error in a change of 0.63 eV, where 0.5 was allowed and predicting no change gives 1.03", "least_change_taken_as_resolved": "0.65 eV"}}, "failed": {"barrier for electrons": "an error in a change of 1.63 eV, against a bar of 0.50 and 1.60 for predicting no change"}}, "known_limit": "Against 12 measured cases on GaN and SiC, ten of this method's conduction edges were within about 0.8 eV, as often high as low. MgO's was about 3 eV too low, and that of an oxide of Al and Ti 1.5 eV too high. So a change in the barrier for electrons between insulators was no better than predicting none.", "caveats": ["By our own rule, a cell is partly crystallised if its cations' strongest Bragg peak is over half a perfect crystal's. Glassy ones have 0.15 to 0.4 of it, and some lie between.", "The hybrid's gaps of these glasses can miss those of real films by about 2 eV either way. Silica's is 9.9 eV against a measured 8.9 (Afanas'ev and Stesmans, 2000), and MgO's barriers on GaN are 2.3 eV for holes and 0.1 for electrons, against a measured 1.2 and 2.8 (Supardan and colleagues, 2019)."], "quench_ps": 14.7, "partly_crystallised": false, "density_g_cm3": 3.147, "optical_permittivity_zz": 2.691, "gap_ev": {"r2scan": 4.394, "hse06": 5.504, "dielectric_dependent_pbe0": 7.492, "dielectric_dependent_pbe0_with_vibrations": 7.157}, "cations": {"Al": {"anions_around": 4.409, "median_bond_angstrom": 1.798}, "Ge": {"anions_around": 4.4, "median_bond_angstrom": 1.764}}, "largest_force_left_ev_angstrom": 0.042, "structure_from_learned_potential": {"lattice_angstrom": [[11.349, 0.0, 0.0], [0.0, 11.349, 0.0], [0.0, 0.0, 11.349]], "sites_fractional": [["O", 0.4551, 0.0979, 0.9286], ["O", 0.2073, 0.5178, 0.8745], ["O", 0.1247, 0.7585, 0.7486], ["O", 0.8941, 0.6795, 0.1404], ["O", 0.4694, 0.7184, 0.5383], ["O", 0.3983, 0.4707, 0.4606], ["O", 0.1461, 0.9665, 0.8666], ["Al", 0.7278, 0.6778, 0.7841], ["O", 0.0014, 0.6212, 0.3695], ["O", 0.0136, 0.146, 0.9723], ["O", 0.2815, 0.5798, 0.6323], ["O", 0.2001, 0.0099, 0.2868], ["O", 0.3522, 0.7004, 0.7945], ["O", 0.4328, 0.1425, 0.6993], ["Al", 0.8709, 0.0529, 0.7493], ["O", 0.8653, 0.2012, 0.7969], ["Al", 0.2411, 0.1163, 0.189], ["Al", 0.02, 0.9887, 0.9539], ["Ge", 0.4047, 0.5318, 0.3142], ["Al", 0.2687, 0.4536, 0.5481], ["O", 0.3542, 0.9351, 0.8249], ["Al", 0.0155, 0.5496, 0.5177], ["Al", 0.6858, 0.5888, 0.3177], ["Al", 0.3298, 0.4328, 0.9262], ["Al", 0.0875, 0.5096, 0.9766], ["Ge", 0.7283, 0.9611, 0.957], ["Al", 0.1298, 0.7577, 0.0783], ["O", 0.8638, 0.7639, 0.7921], ["O", 0.3378, 0.083, 0.4734], ["Al", 0.723, 0.2278, 0.7358], ["Al", 0.7519, 0.4608, 0.9514], ["Al", 0.9791, 0.801, 0.6922], ["O", 0.7426, 0.087, 0.6621], ["O", 0.6128, 0.4912, 0.8705], ["Al", 0.4071, 0.3059, 0.143], ["Ge", 0.3827, 0.7711, 0.4158], ["Al", 0.2907, 0.0569, 0.9051], ["O", 0.4807, 0.8625, 0.3446], ["O", 0.8722, 0.9835, 0.8862], ["O", 0.0716, 0.9551, 0.4432], ["Al", 0.5775, 0.1774, 0.9844], ["O", 0.2479, 0.316, 0.618], ["Al", 0.5775, 0.821, 0.5991], ["O", 0.1415, 0.2332, 0.1643], ["Ge", 0.5328, 0.3966, 0.5371], ["O", 0.9089, 0.8385, 0.3195], ["Al", 0.7663, 0.5258, 0.5427], ["O", 0.9851, 0.6019, 0.9069], ["O", 0.2288, 0.1914, 0.8486], ["O", 0.2721, 0.8447, 0.4856], ["Al", 0.4331, 0.6361, 0.6722], ["Al", 0.9215, 0.5337, 0.777], ["O", 0.1118, 0.5991, 0.1039], ["Al", 0.7142, 0.3525, 0.1607], ["Al", 0.1127, 0.2819, 0.5121], ["O", 0.7689, 0.4603, 0.2755], ["O", 0.6639, 0.4889, 0.0844], ["O", 0.8486, 0.0654, 0.444], ["O", 0.0001, 0.4297, 0.2404], ["Al", 0.0998, 0.3157, 0.2828], ["O", 0.7804, 0.8405, 0.0391], ["O", 0.8905, 0.4479, 0.4953], ["Al", 0.901, 0.7274, 0.4242], ["Al", 0.9816, 0.0487, 0.5259], ["O", 0.4112, 0.5439, 0.9941], ["O", 0.6902, 0.7427, 0.2661], ["O", 0.7694, 0.6468, 0.4448], ["O", 0.4012, 0.3577, 0.8121], ["Al", 0.8252, 0.0878, 0.2825], ["Al", 0.3574, 0.2157, 0.3898], ["O", 0.6385, 0.3285, 0.6507], ["O", 0.9605, 0.0367, 0.2157], ["O", 0.6254, 0.2546, 0.8544], ["O", 0.1285, 0.448, 0.4853], ["O", 0.6423, 0.4733, 0.4663], ["Al", 0.2301, 0.98, 0.4356], ["O", 0.9484, 0.9559, 0.6541], ["O", 0.6927, 0.0864, 0.0339], ["Al", 0.3196, 0.2449, 0.7373], ["O", 0.0609, 0.16, 0.5877], ["Al", 0.8804, 0.367, 0.3436], ["O", 0.6868, 0.8713, 0.4971], ["O", 0.7637, 0.6259, 0.9293], ["Al", 0.6333, 0.8722, 0.34], ["O", 0.3752, 0.1821, 0.2373], ["O", 0.6321, 0.9476, 0.8398], ["O", 0.3527, 0.4169, 0.2336], ["Al", 0.9208, 0.2778, 0.9318], ["O", 0.2531, 0.7688, 0.9825], ["Al", 0.1546, 0.2283, 0.9995], ["O", 0.0132, 0.8329, 0.0023], ["O", 0.8062, 0.3297, 0.0332], ["Al", 0.5703, 0.5784, 0.0022], ["O", 0.4673, 0.2647, 0.4897], ["O", 0.5581, 0.2815, 0.1043], ["Al", 0.5524, 0.3843, 0.7806], ["O", 0.3024, 0.3203, 0.0272], ["O", 0.7912, 0.2431, 0.2653], ["O", 0.5912, 0.0813, 0.4576], ["O", 0.4979, 0.49, 0.6626], ["O", 0.0449, 0.5385, 0.6822], ["O", 0.2342, 0.0777, 0.0449], ["O", 0.8604, 0.4113, 0.8449], ["O", 0.9973, 0.2691, 0.3921], ["Al", 0.8072, 0.8141, 0.1943], ["Al", 0.2319, 0.8388, 0.8339], ["O", 0.5102, 0.9518, 0.6406], ["Al", 0.1779, 0.6079, 0.7445], ["Al", 0.7164, 0.0284, 0.5185], ["O", 0.0586, 0.3586, 0.9705], ["Al", 0.4905, 0.0069, 0.7931], ["O", 0.3173, 0.657, 0.3336], ["O", 0.9678, 0.7155, 0.5624], ["O", 0.7922, 0.568, 0.6886], ["Al", 0.8886, 0.7225, 0.975], ["O", 0.7285, 0.9633, 0.2556], ["O", 0.5969, 0.7163, 0.7118], ["Ge", 0.0456, 0.9279, 0.2843], ["Al", 0.4735, 0.0866, 0.5567], ["Al", 0.3885, 0.6964, 0.9481], ["O", 0.5324, 0.7258, 0.9852], ["O", 0.2147, 0.2711, 0.3872], ["Al", 0.9984, 0.5859, 0.2178], ["O", 0.5406, 0.5734, 0.2725], ["O", 0.1204, 0.8109, 0.2199]]}, "structure_after_r2scan": {"lattice_angstrom": [[11.313, 0.045, -0.271], [0.045, 11.312, -0.159], [-0.271, -0.159, 11.416]], "sites_fractional": [["O", 0.4506, 0.0984, 0.9309], ["O", 0.209, 0.5179, 0.8771], ["O", 0.122, 0.7569, 0.7475], ["O", 0.8993, 0.6788, 0.1345], ["O", 0.4584, 0.7175, 0.5388], ["O", 0.3995, 0.4773, 0.4794], ["O", 0.1411, 0.968, 0.8644], ["Al", 0.7317, 0.6852, 0.7703], ["O", 0.0072, 0.6214, 0.3697], ["O", 0.013, 0.1504, 0.975], ["O", 0.2768, 0.5816, 0.6392], ["O", 0.1934, 0.0051, 0.2764], ["O", 0.3511, 0.7058, 0.8009], ["O", 0.4248, 0.1435, 0.7027], ["Al", 0.8768, 0.0554, 0.7483], ["O", 0.8638, 0.2044, 0.7994], ["Al", 0.24, 0.1113, 0.1871], ["Al", 0.0222, 0.992, 0.9561], ["Ge", 0.4199, 0.519, 0.3323], ["Al", 0.2678, 0.4538, 0.5537], ["O", 0.3476, 0.9389, 0.8175], ["Al", 0.0143, 0.5497, 0.5177], ["Al", 0.6924, 0.5831, 0.261], ["Al", 0.3346, 0.438, 0.9371], ["Al", 0.0903, 0.5125, 0.9741], ["Ge", 0.7324, 0.9646, 0.9519], ["Al", 0.134, 0.758, 0.0803], ["O", 0.8647, 0.7706, 0.7836], ["O", 0.3382, 0.0893, 0.4625], ["Al", 0.7169, 0.2194, 0.741], ["Al", 0.7586, 0.4765, 0.9649], ["Al", 0.9777, 0.8025, 0.6881], ["O", 0.744, 0.0823, 0.6607], ["O", 0.6102, 0.4813, 0.8996], ["Al", 0.4178, 0.2905, 0.1494], ["Ge", 0.3761, 0.7603, 0.4064], ["Al", 0.2866, 0.059, 0.9027], ["O", 0.475, 0.8451, 0.3354], ["O", 0.8731, 0.9867, 0.8835], ["O", 0.0749, 0.9642, 0.4388], ["Al", 0.5791, 0.1718, 0.983], ["O", 0.2457, 0.3191, 0.6238], ["Al", 0.5688, 0.8242, 0.5922], ["O", 0.1463, 0.2353, 0.1644], ["Ge", 0.5333, 0.3969, 0.556], ["O", 0.9069, 0.8353, 0.3185], ["Al", 0.7623, 0.5295, 0.5227], ["O", 0.9904, 0.6084, 0.9029], ["O", 0.2266, 0.1975, 0.8528], ["O", 0.2667, 0.8425, 0.4662], ["Al", 0.4297, 0.6414, 0.6771], ["Al", 0.9154, 0.5343, 0.7746], ["O", 0.1188, 0.5983, 0.1045], ["Al", 0.7209, 0.3241, 0.1637], ["Al", 0.1152, 0.2813, 0.5111], ["O", 0.7586, 0.4374, 0.2741], ["O", 0.6838, 0.5361, 0.1006], ["O", 0.8457, 0.0589, 0.4439], ["O", 0.9993, 0.4308, 0.2402], ["Al", 0.0984, 0.3147, 0.2825], ["O", 0.7862, 0.8438, 0.032], ["O", 0.8903, 0.4491, 0.4873], ["Al", 0.8976, 0.7215, 0.4157], ["Al", 0.9831, 0.0495, 0.5266], ["O", 0.4126, 0.5559, 0.0043], ["O", 0.6873, 0.7415, 0.2402], ["O", 0.7668, 0.638, 0.4144], ["O", 0.4012, 0.3589, 0.8241], ["Al", 0.8224, 0.0746, 0.2831], ["Al", 0.3649, 0.2287, 0.3814], ["O", 0.6326, 0.3259, 0.6669], ["O", 0.9504, 0.0217, 0.209], ["O", 0.6239, 0.2454, 0.8588], ["O", 0.1266, 0.4475, 0.4878], ["O", 0.636, 0.4574, 0.4737], ["Al", 0.2337, 0.9832, 0.4253], ["O", 0.9539, 0.9583, 0.6525], ["O", 0.6989, 0.0868, 0.0377], ["Al", 0.3156, 0.2484, 0.7438], ["O", 0.0577, 0.1671, 0.5887], ["Al", 0.8824, 0.3637, 0.3434], ["O", 0.6769, 0.8681, 0.4903], ["O", 0.7691, 0.632, 0.913], ["Al", 0.6274, 0.8581, 0.3288], ["O", 0.38, 0.1661, 0.2341], ["O", 0.6284, 0.9564, 0.837], ["O", 0.3986, 0.3758, 0.2772], ["Al", 0.9193, 0.2843, 0.9339], ["O", 0.253, 0.7769, 0.9863], ["Al", 0.155, 0.2317, 0.0017], ["O", 0.0173, 0.8372, 0.0046], ["O", 0.8049, 0.3379, 0.0372], ["Al", 0.5705, 0.5923, 0.0092], ["O", 0.4598, 0.2668, 0.506], ["O", 0.5679, 0.2792, 0.1058], ["Al", 0.5521, 0.3827, 0.7952], ["O", 0.3096, 0.3308, 0.0409], ["O", 0.7969, 0.2265, 0.2624], ["O", 0.5869, 0.0896, 0.4623], ["O", 0.4991, 0.4946, 0.6813], ["O", 0.0389, 0.5367, 0.6833], ["O", 0.2338, 0.08, 0.0414], ["O", 0.8592, 0.4199, 0.8546], ["O", 0.0, 0.2653, 0.3867], ["Al", 0.8059, 0.8175, 0.1868], ["Al", 0.23, 0.8397, 0.8337], ["O", 0.5038, 0.9566, 0.6351], ["Al", 0.1735, 0.6052, 0.7478], ["Al", 0.7127, 0.026, 0.514], ["O", 0.0602, 0.3624, 0.9727], ["Al", 0.4829, 0.0098, 0.7881], ["O", 0.3151, 0.6353, 0.3295], ["O", 0.9591, 0.714, 0.5589], ["O", 0.7884, 0.5693, 0.6754], ["Al", 0.8932, 0.7269, 0.9708], ["O", 0.7193, 0.9573, 0.2551], ["O", 0.5943, 0.7252, 0.7085], ["Ge", 0.0434, 0.9211, 0.2835], ["Al", 0.4695, 0.0974, 0.5567], ["Al", 0.3889, 0.7066, 0.954], ["O", 0.5339, 0.7386, 0.9883], ["O", 0.2172, 0.2754, 0.3872], ["Al", 0.009, 0.5891, 0.2175], ["O", 0.5402, 0.579, 0.2799], ["O", 0.1178, 0.7989, 0.2254]]}, "run_times": ["r²SCAN and HSE06 on the channel's crystal in our DFT code (4 atoms): 11 s on 16 vCPUs (Intel Xeon).", "melt and quench of the insulator on the channel with PET-MAD, 10 runs (307 atoms): 1,398 to 2,765 s each on 16 vCPUs (AMD EPYC).", "r²SCAN relaxation of the stack in our DFT code, 10 runs (397 atoms): 320 to 1,260 s each on 16 vCPUs (AMD EPYC, Intel Xeon).", "melt, quench and vibrations of the glass with PET-MAD, on its energy's gradient, 6 runs (125 atoms): 3,855 to 4,158 s each on 4 vCPUs (AMD EPYC).", "r²SCAN relaxation of the glass in our DFT code, 6 runs (125 atoms): 83 to 126 s each on 16 vCPUs (AMD EPYC).", "levels of the glass in our DFT code, once with HSE06 and twice with dielectric-dependent PBE0, 6 runs (125 atoms): 163 to 224 s each on 16 vCPUs (AMD EPYC)."]}